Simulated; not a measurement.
{"material": "RhBi on AlGaN₂(0001)", "family": "contacts to nitride semiconductors", "design": {"semiconductor": "AlGaN2", "face": "(0001)", "contact": "RhBi"}, "name": "RhBi on AlGaN₂(0001)", "semiconductor": "AlGaN2", "semiconductor_face": "(0001)", "contact": "RhBi", "contact_structure": "relaxed from COD 9008914", "contact_space_group": "P6_3/mmc", "spin": "none, so any magnetic order is left out", "terminating_element": null, "segregated_element": null, "method": "Periodic cells of alternating semiconductor and contact, each with two interfaces and its own orientation of the contact, which takes the strain. The learned potential PET-MAD chose each cell's endings and arrangement. Our DFT code then relaxed all but the semiconductor's middle in r²SCAN (PAW, 480 eV). A barrier joins r²SCAN's Fermi level to the bulk's HSE06 band edges through the electrostatic potential in that middle, with spin–orbit coupling in the valence edge. It is the named face's, and the interface energy is the mean of that face's and the opposite one's. The interface energy is against the bulk semiconductor and the strained contact, whose strain energy is the learned potential's, at the chemical potentials given, which are in the middle of any range that is left free, and against the pure element for any added atoms. That with no reservoir has each cell at the potentials that favour it least, of those that the two crystals allow with the difference between the two mixed elements held as given. A relaxation has settled once its forces are under 0.12 eV/Å and the next step promises under 0.03 eV, or once they are under 0.35 eV/Å and two steps have gained under 0.03 eV.", "check_against_measurements": {"summary": "This method failed its comparison with measurements on such contacts. Against published electron barriers of 13 contacts on GaN and AlN, it was 1.16 eV off (root mean square), though studies of n-type and p-type layers differ by more than that among themselves. Within one study, the difference between two contacts was 1.00 eV off, which is worse than the 0.42 eV of predicting none. AlGaN₂, BN, most compounds and interface energies are unchecked. That comparison came before the search was made to favour stoichiometric faces, and a rerun of most of its cases was still worse than predicting none. The calculated gaps of GaN and AlN are 3.15 and 5.61 eV, against a measured 3.43 (Liu et al., MRS Proceedings) and 6.02 (Physical Review B 82, 075208, 2010). So these values are this method's, and aren't known to be a real contact's.", "properties": {}}, "notes": ["with one cell, the barrier is that of the arrangement found, and another search could give a different one", "across this face the ordered alloy is a stack of pure planes, and each face is tried with only three of its four endings, so which parent compound's layer the contact meets, and a surplus of up to a plane, needn't be a preference", "on this polar face the barrier is rough, as the potential's slope in the semiconductor's middle is followed in a straight line to the face", "every interface is clean and at 0 K; the search lets the outer 3 to 4 Å of each crystal mix, which for a reactive metal can take up most or all of the contact, as that may be only 11 Å thick", "the search is short and can miss the lowest arrangement, and the barriers have no image lowering or band bending", "the k-mesh is shifted to leave out the zone's centre, so states at a band's very edge aren't sampled; a negative barrier means that the Fermi level lies in the band, and its size is rough", "VASP supplied the band edges' small steps from the k-mesh to the true extrema, and the spin–orbit shift", "the two mixed elements' chemical potentials differ as the energies of formation of AlN and GaN do, or as nearly as the contact allows", "in choosing the cells, any more or less N than a stoichiometric face has was priced at whichever end of the semiconductor's range of chemical potentials favours it least", "AlGaN₂ is an ordered crystal, which stands for the alloy with equal parts", "the search could add or remove outer atoms, so the element that meets the contact needn't be the one that usually ends this face"], "electron_barrier_eV": 1.14, "hole_barrier_eV": 3.05, "hse06_band_gap_eV": 4.18, "interface_energy_J_per_m2": 1.85, "interface_energy_with_no_reservoir_J_per_m2": 1.92, "values_are": "means over the cells", "cells_without_a_result": 0, "barrier_standard_error_eV": 0.27, "barrier_standard_error_is": "from the 0.27 eV by which such a contact's cells usually scatter", "chemical_potentials_against_the_elements_eV": {"Al": -2.6, "Ga": -0.65, "N": -0.65, "Rh": -0.19, "Bi": -0.19}, "cells": [{"contact_face": "(0001)", "contact_strains_percent": [0.8, 0.8], "area_angstrom2": 60.0, "formula": "Al28Bi20Ga35N63Rh17", "electron_barrier_eV": 1.14, "hole_barrier_eV": 3.05, "interface_energy_J_per_m2": 1.85, "rough_electron_barrier_at_the_opposite_face_eV": 2.8, "k_mesh": [4, 4, 1], "largest_force_eV_per_angstrom": 0.016, "relaxation_settled": true, "thickest_mixed_layer_angstrom": 0.0, "contact_atoms": 37, "contact_atoms_over_3.6_angstrom_from_the_semiconductors": 28, "structure_from_the_learned_potential": {"lattice_angstrom": [[-1.573, 8.172, 0.0], [-6.291, -5.448, 0.0], [3.115, 0.881, 37.227]], "species": ["Bi", "Bi", "Bi", "Bi", "Rh", "Rh", "Rh", "Rh", "Bi", "Bi", "Bi", "Bi", "Rh", "N", "N", "N", "N", "N", "N", "N", "Ga", "Ga", "Ga", "Ga", "Ga", "Ga", "Ga", "N", "N", "N", "N", "N", "N", "N", "Al", "Al", "Al", "Al", "Al", "Al", "Al", "N", "N", "N", "N", "N", "N", "N", "Ga", "Ga", "Ga", "Ga", "Ga", "Ga", "Ga", "N", "N", "N", "N", "N", "N", "N", "Al", "Al", "Al", "Al", "Al", "Al", "Al", "N", "N", "N", "N", "N", "N", "N", "Ga", "Ga", "Ga", "Ga", "Ga", "Ga", "Ga", "N", "N", "N", "N", "N", "N", "N", "Al", "Al", "Al", "Al", "Al", "Al", "Al", "N", "N", "N", "N", "N", "N", "N", "Ga", "Ga", "Ga", "Ga", "Ga", "Ga", "Ga", "N", "N", "N", "N", "N", "N", "N", "Al", "Al", "Al", "Al", "Al", "Al", "Al", "N", "N", "N", "N", "N", "N", "N", "Ga", "Ga", "Ga", "Ga", "Ga", "Ga", "Ga", "Bi", "Bi", "Bi", "Bi", "Rh", "Rh", "Rh", "Rh", "Bi", "Bi", "Bi", "Bi", "Rh", "Rh", "Rh", "Rh", "Bi", "Bi", "Bi", "Bi", "Rh", "Rh", "Rh", "Rh"], "cartesian_positions_angstrom": [[-1.547, -0.023, -15.645], [-2.33, 4.107, -15.642], [-5.514, 1.362, -15.649], [-4.7, -2.734, -15.456], [-3.135, 1.816, -14.258], [-3.691, 5.946, -14.109], [-6.421, -0.725, -14.102], [-7.144, 2.95, -14.111], [-1.56, 6.356, -12.391], [-4.772, 3.313, -12.755], [-3.627, -0.35, -12.759], [-1.023, 2.484, -12.755], [-4.71, -2.727, -12.705], [-3.181, -0.02, -10.518], [-4.718, 2.761, -10.514], [-1.539, 2.703, -10.517], [-4.72, -2.726, -10.534], [-3.076, 5.472, -10.465], [-6.353, 0.05, -10.468], [-1.588, 8.094, -10.467], [-3.146, 1.814, -9.915], [-6.284, 1.833, -9.808], [-1.593, -0.911, -9.81], [-1.564, 4.523, -9.809], [-4.686, 4.606, -9.882], [-6.25, -3.696, -9.883], [-4.795, -0.914, -9.886], [-3.145, 1.815, -7.935], [-4.713, 4.549, -7.907], [-6.285, -3.643, -7.908], [-4.73, -0.909, -7.909], [-1.588, -0.901, -7.857], [-1.572, 4.522, -7.857], [-6.277, 1.824, -7.856], [-1.573, 8.172, -7.312], [-6.291, -0.001, -7.312], [-3.146, 5.447, -7.313], [-4.706, 2.735, -7.324], [-1.569, 2.706, -7.324], [-3.162, 0.004, -7.325], [-4.718, -2.725, -7.331], [-4.719, -2.724, -5.433], [-6.292, -0.001, -5.42], [-3.154, 0.004, -5.429], [-4.712, 2.728, -5.429], [-0.001, 0.001, -5.42], [-1.574, 2.715, -5.429], [-3.147, 5.448, -5.42], [-6.29, -3.632, -4.761], [-1.574, 4.536, -4.764], [-4.72, -0.909, -4.761], [-6.288, 1.818, -4.764], [-1.577, -0.905, -4.764], [-3.146, 1.816, -4.759], [-4.719, 4.542, -4.761], [-6.291, -3.632, -2.798], [-1.573, 4.54, -2.798], [-4.718, -0.908, -2.798], [-6.291, 1.816, -2.798], [-1.573, -0.908, -2.798], [-3.145, 1.816, -2.798], [-4.718, 4.54, -2.798], [-4.718, -2.724, -2.226], [-6.291, 0.0, -2.226], [-3.145, 0.0, -2.226], [-4.718, 2.724, -2.226], [0.0, 0.0, -2.226], [-1.573, 2.724, -2.226], [-3.145, 5.448, -2.226], [-4.718, -2.724, -0.334], [-6.291, 0.0, -0.334], [-3.145, 0.0, -0.334], [-4.718, 2.724, -0.334], [0.0, 0.0, -0.334], [-1.573, 2.724, -0.334], [-3.145, 5.448, -0.334], [-6.291, -3.632, 0.334], [-1.573, 4.54, 0.334], [-4.718, -0.908, 0.334], [-6.291, 1.816, 0.334], [-1.573, -0.908, 0.334], [-3.145, 1.816, 0.334], [-4.718, 4.54, 0.334], [-6.291, -3.632, 2.3], [-1.573, 4.54, 2.3], [-4.718, -0.908, 2.3], [-6.291, 1.816, 2.3], [-1.573, -0.908, 2.3], [-3.145, 1.816, 2.3], [-4.718, 4.54, 2.3], [-4.718, -2.724, 2.872], [-6.291, 0.0, 2.872], [-3.145, 0.0, 2.872], [-4.718, 2.724, 2.872], [0.0, 0.0, 2.872], [-1.573, 2.724, 2.872], [-3.145, 5.448, 2.872], [-4.722, -2.722, 4.778], [-6.295, -0.002, 4.778], [-3.148, 0.001, 4.777], [-4.718, 2.726, 4.778], [-0.002, -0.001, 4.778], [-1.577, 2.728, 4.778], [-3.143, 5.45, 4.778], [-6.298, -3.631, 5.411], [-1.574, 4.541, 5.429], [-4.72, -0.904, 5.419], [-6.29, 1.813, 5.411], [-1.576, -0.907, 5.42], [-3.146, 1.816, 5.419], [-4.717, 4.546, 5.411], [-1.574, -0.906, 7.407], [-3.148, 1.816, 7.406], [-4.717, 4.554, 7.396], [-1.573, 4.541, 7.429], [-6.306, -3.637, 7.397], [-6.281, 1.808, 7.397], [-4.718, -0.907, 7.404], [0.011, -0.01, 7.919], [-4.732, -2.727, 7.916], [-6.282, -0.002, 7.957], [-3.147, 0.001, 7.956], [-4.717, 2.74, 7.919], [-1.583, 2.72, 7.955], [-3.148, 5.459, 7.956], [0.046, -0.03, 9.83], [-4.767, -2.744, 9.824], [-3.148, 0.0, 9.878], [-4.714, 2.78, 9.828], [-1.596, 2.707, 9.896], [-6.267, -0.008, 9.898], [-3.151, 5.477, 9.894], [-4.698, -0.95, 10.54], [-6.237, 1.817, 10.486], [-6.316, -3.674, 10.464], [-1.549, -0.866, 10.537], [-4.745, 4.587, 10.487], [-1.576, 4.542, 10.529], [-3.197, 1.817, 10.54], [-0.876, 0.29, 13.09], [-4.576, 1.792, 13.079], [-4.011, -2.158, 13.068], [-1.578, 4.515, 13.249], [-6.328, -2.811, 14.511], [-7.025, 1.336, 14.534], [-3.156, -0.03, 14.642], [-3.964, 4.113, 14.533], [-5.527, -0.525, 15.91], [-3.116, 6.342, 15.92], [-2.4, 2.267, 15.906], [-6.297, 3.604, 15.925], [-7.069, 1.333, 17.374], [-3.951, 4.057, 17.374], [-6.32, -2.763, 17.356], [-3.176, -0.019, 17.424], [-4.729, 1.79, 18.822], [-1.588, 4.513, 18.769], [-3.948, -2.301, 18.763], [-0.799, 0.413, 18.765], [-7.146, 1.328, 20.211], [-3.925, 4.106, 20.21], [-6.302, -2.754, 20.17], [-3.12, -0.083, 20.235]]}, "structure_relaxed_in_r2scan": {"lattice_angstrom": [[-1.573, 8.172, 0.0], [-6.291, -5.448, 0.0], [3.15, 0.868, 37.144]], "species": ["Bi", "Bi", "Bi", "Bi", "Rh", "Rh", "Rh", "Rh", "Bi", "Bi", "Bi", "Bi", "Rh", "N", "N", "N", "N", "N", "N", "N", "Ga", "Ga", "Ga", "Ga", "Ga", "Ga", "Ga", "N", "N", "N", "N", "N", "N", "N", "Al", "Al", "Al", "Al", "Al", "Al", "Al", "N", "N", "N", "N", "N", "N", "N", "Ga", "Ga", "Ga", "Ga", "Ga", "Ga", "Ga", "N", "N", "N", "N", "N", "N", "N", "Al", "Al", "Al", "Al", "Al", "Al", "Al", "N", "N", "N", "N", "N", "N", "N", "Ga", "Ga", "Ga", "Ga", "Ga", "Ga", "Ga", "N", "N", "N", "N", "N", "N", "N", "Al", "Al", "Al", "Al", "Al", "Al", "Al", "N", "N", "N", "N", "N", "N", "N", "Ga", "Ga", "Ga", "Ga", "Ga", "Ga", "Ga", "N", "N", "N", "N", "N", "N", "N", "Al", "Al", "Al", "Al", "Al", "Al", "Al", "N", "N", "N", "N", "N", "N", "N", "Ga", "Ga", "Ga", "Ga", "Ga", "Ga", "Ga", "Bi", "Bi", "Bi", "Bi", "Rh", "Rh", "Rh", "Rh", "Bi", "Bi", "Bi", "Bi", "Rh", "Rh", "Rh", "Rh", "Bi", "Bi", "Bi", "Bi", "Rh", "Rh", "Rh", "Rh"], "cartesian_positions_angstrom": [[-1.578, -0.008, -15.643], [-2.373, 4.09, -15.64], [-5.534, 1.347, -15.609], [-4.725, -2.72, -15.378], [-3.146, 1.822, -14.235], [-3.654, 5.997, -14.085], [-6.52, -0.743, -14.065], [-7.169, 2.934, -14.092], [-1.577, 6.347, -12.379], [-4.809, 3.3, -12.752], [-3.626, -0.358, -12.751], [-1.025, 2.465, -12.74], [-4.717, -2.725, -12.684], [-3.188, -0.023, -10.525], [-4.716, 2.772, -10.525], [-1.53, 2.695, -10.52], [-4.717, -2.725, -10.5], [-3.067, 5.474, -10.455], [-6.348, 0.051, -10.448], [-1.587, 8.098, -10.452], [-3.146, 1.814, -9.935], [-6.281, 1.836, -9.808], [-1.594, -0.908, -9.81], [-1.557, 4.52, -9.808], [-4.68, 4.611, -9.88], [-6.245, -3.698, -9.871], [-4.795, -0.913, -9.876], [-3.145, 1.816, -7.937], [-4.711, 4.547, -7.893], [-6.286, -3.64, -7.888], [-4.725, -0.908, -7.891], [-1.589, -0.9, -7.846], [-1.571, 4.52, -7.845], [-6.274, 1.827, -7.845], [-1.572, 8.172, -7.314], [-6.289, -0.001, -7.315], [-3.145, 5.447, -7.315], [-4.703, 2.734, -7.323], [-1.57, 2.707, -7.322], [-3.16, 0.006, -7.323], [-4.716, -2.724, -7.328], [-4.717, -2.724, -5.423], [-6.291, -0.001, -5.414], [-3.152, 0.006, -5.42], [-4.708, 2.727, -5.421], [0.002, -0.001, -5.413], [-1.574, 2.714, -5.42], [-3.145, 5.449, -5.414], [-6.288, -3.633, -4.766], [-1.573, 4.536, -4.77], [-4.719, -0.909, -4.767], [-6.286, 1.817, -4.77], [-1.575, -0.905, -4.77], [-3.145, 1.816, -4.76], [-4.717, 4.542, -4.766], [-6.291, -3.632, -2.798], [-1.573, 4.54, -2.798], [-4.718, -0.908, -2.798], [-6.291, 1.816, -2.798], [-1.573, -0.908, -2.798], [-3.145, 1.816, -2.798], [-4.718, 4.54, -2.798], [-4.718, -2.724, -2.226], [-6.291, 0.0, -2.226], [-3.145, 0.0, -2.226], [-4.718, 2.724, -2.226], [0.0, 0.0, -2.226], [-1.573, 2.724, -2.226], [-3.145, 5.448, -2.226], [-4.718, -2.724, -0.334], [-6.291, 0.0, -0.334], [-3.145, 0.0, -0.334], [-4.718, 2.724, -0.334], [0.0, 0.0, -0.334], [-1.573, 2.724, -0.334], [-3.145, 5.448, -0.334], [-6.291, -3.632, 0.334], [-1.573, 4.54, 0.334], [-4.718, -0.908, 0.334], [-6.291, 1.816, 0.334], [-1.573, -0.908, 0.334], [-3.145, 1.816, 0.334], [-4.718, 4.54, 0.334], [-6.291, -3.632, 2.3], [-1.573, 4.54, 2.3], [-4.718, -0.908, 2.3], [-6.291, 1.816, 2.3], [-1.573, -0.908, 2.3], [-3.145, 1.816, 2.3], [-4.718, 4.54, 2.3], [-4.718, -2.724, 2.872], [-6.291, 0.0, 2.872], [-3.145, 0.0, 2.872], [-4.718, 2.724, 2.872], [0.0, 0.0, 2.872], [-1.573, 2.724, 2.872], [-3.145, 5.448, 2.872], [-4.722, -2.723, 4.773], [-6.294, -0.003, 4.773], [-3.147, 0.001, 4.773], [-4.717, 2.726, 4.773], [-0.0, -0.002, 4.773], [-1.577, 2.728, 4.773], [-3.142, 5.449, 4.773], [-6.298, -3.633, 5.418], [-1.574, 4.54, 5.436], [-4.72, -0.906, 5.425], [-6.287, 1.812, 5.419], [-1.576, -0.908, 5.426], [-3.146, 1.816, 5.427], [-4.717, 4.545, 5.419], [-1.575, -0.905, 7.397], [-3.151, 1.817, 7.398], [-4.719, 4.556, 7.386], [-1.576, 4.541, 7.417], [-6.308, -3.639, 7.387], [-6.278, 1.808, 7.388], [-4.72, -0.909, 7.395], [0.012, -0.013, 7.935], [-4.737, -2.729, 7.936], [-6.284, -0.004, 7.974], [-3.15, 0.001, 7.97], [-4.716, 2.744, 7.943], [-1.585, 2.718, 7.973], [-3.15, 5.459, 7.976], [0.05, -0.042, 9.828], [-4.782, -2.744, 9.826], [-3.153, -0.0, 9.873], [-4.708, 2.793, 9.837], [-1.598, 2.706, 9.893], [-6.27, -0.009, 9.893], [-3.152, 5.478, 9.893], [-4.703, -0.946, 10.576], [-6.227, 1.815, 10.515], [-6.325, -3.684, 10.492], [-1.556, -0.866, 10.567], [-4.752, 4.602, 10.531], [-1.578, 4.541, 10.561], [-3.192, 1.814, 10.58], [-0.864, 0.314, 13.078], [-4.566, 1.787, 13.101], [-3.988, -2.17, 13.079], [-1.584, 4.53, 13.266], [-6.307, -2.777, 14.47], [-7.034, 1.368, 14.483], [-3.126, -0.028, 14.596], [-3.961, 4.124, 14.502], [-5.514, -0.5, 15.865], [-3.113, 6.337, 15.933], [-2.385, 2.265, 15.867], [-6.291, 3.602, 15.904], [-7.026, 1.321, 17.336], [-3.941, 4.021, 17.351], [-6.302, -2.742, 17.304], [-3.187, -0.01, 17.366], [-4.72, 1.774, 18.824], [-1.573, 4.505, 18.71], [-3.936, -2.314, 18.712], [-0.794, 0.412, 18.688], [-7.188, 1.298, 20.18], [-3.892, 4.129, 20.178], [-6.31, -2.783, 20.108], [-3.096, -0.133, 20.191]]}}], "notes_on_the_results": {"notes": ["the search could add or remove atoms at the chemical potentials given, as if from a reservoir, and the interface energy includes what that gained; had the two crystals been their only source, with pure elements left over or the alloy's proportions shifted, the same cells would give 1.92 J/m², or less if those elements reacted in turn"]}, "run_times": ["structure search with the learned potential PET-MAD (163 atoms): 594 s on 16 vCPUs (Intel Xeon).", "r²SCAN relaxation in our DFT code (163 atoms): 365 s on 16 vCPUs (Intel Xeon).", "r²SCAN single point in our DFT code (163 atoms): 1,669 s on 16 vCPUs (Intel Xeon)."]}